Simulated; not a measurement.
{"series": "The ions of Pd(allyl)₂₋ₙFₙ, in the gas", "what_changes": "the number of allyl ligands that F replaces, n", "about": "These values are gathered from the members' own records, and the series may have further members that aren't given here. A pair of members is compared in the methods that have both. The methods disagree on it if two put it in opposite orders, each by more than any stated margin, and it's otherwise too close to tell if one is within that margin. Signs are counted likewise. A percentage is null where the mean size is within the margin. Agreement between methods doesn't show that they're right.", "quantities": [{"quantity": "the vertical ionisation energy, in eV", "methods_and_checks": ["Single points in PySCF, in a triple-zeta basis with diffuse functions (quadruple zeta for CCSD(T)), on ωB97X-D3(BJ) structures, with a shared spin–orbit shift and, unless the value is vertical, zero-point energy. A member may never have been made. The check that follows covers only the members that are marked as within it. On 24 measured vertical ionisation energies of transition metals' compounds (d⁰ and d¹⁰ halides and oxides, metallocenes and two carbonyls), ωB97M-V is off by a mean of 0.22 eV (2.3%), which passes the limit of 5% that was set beforehand, as do its trends."], "members": [{"member": "Pd(allyl)2", "note": "In the reference determinant of B2GP-PLYP-D3(BJ), Pd(allyl)2⁺ at the neutral's structure is a mixture of spins (⟨S²⟩ is 0.95, against 0.75 for a pure doublet), which makes B2GP-PLYP-D3(BJ) less sure.", "ωB97M-V": 7.7, "PBE0-D3(BJ)": 7.61, "r²SCAN-D4": 7.59, "B2GP-PLYP-D3(BJ)": 7.84, "CCSD(T)": 7.74}, {"member": "Pd(allyl)F", "ωB97M-V": 9.12, "PBE0-D3(BJ)": 9.06, "r²SCAN-D4": 9.01, "B2GP-PLYP-D3(BJ)": 9.37, "CCSD(T)": 9.39}, {"member": "PdF2", "note": "The singlet of PdF2 lies too close to its triplet to be sure of its spin.", "ωB97M-V": 11.85, "PBE0-D3(BJ)": 11.59, "r²SCAN-D4": 11.16, "B2GP-PLYP-D3(BJ)": 11.56, "CCSD(T)": 11.74}], "agreement": {"margin": 0.05, "all methods": {"on_each_member's_sign": {"agree": 3, "disagree": 0}, "on_each_pair's_order": {"agree": 3, "disagree": 0}}, "PBE0-D3(BJ) against ωB97M-V": {"on_each_member's_sign": {"agree": 3, "disagree": 0}, "on_each_pair's_order": {"agree": 3, "disagree": 0}, "mean_difference": -0.137, "mean_absolute_difference_as_percent_of_the_mean_size": 1.4, "mean_absolute_difference_in_changes_between_members_as_percent_of_their_mean_size": 4.8}, "r²SCAN-D4 against ωB97M-V": {"on_each_member's_sign": {"agree": 3, "disagree": 0}, "on_each_pair's_order": {"agree": 3, "disagree": 0}, "mean_difference": -0.303, "mean_absolute_difference_as_percent_of_the_mean_size": 3.2, "mean_absolute_difference_in_changes_between_members_as_percent_of_their_mean_size": 14.0}, "B2GP-PLYP-D3(BJ) against ωB97M-V": {"on_each_member's_sign": {"agree": 3, "disagree": 0}, "on_each_pair's_order": {"agree": 3, "disagree": 0}, "mean_difference": 0.0333, "mean_absolute_difference_as_percent_of_the_mean_size": 2.4, "mean_absolute_difference_in_changes_between_members_as_percent_of_their_mean_size": 13.0}, "CCSD(T) against ωB97M-V": {"on_each_member's_sign": {"agree": 3, "disagree": 0}, "on_each_pair's_order": {"agree": 3, "disagree": 0}, "mean_difference": 0.0667, "mean_absolute_difference_as_percent_of_the_mean_size": 1.5, "mean_absolute_difference_in_changes_between_members_as_percent_of_their_mean_size": 9.2}}}, {"quantity": "the adiabatic ionisation energy, in eV", "methods_and_checks": ["Single points in PySCF, in a triple-zeta basis with diffuse functions (quadruple zeta for CCSD(T)), on ωB97X-D3(BJ) structures, with a shared spin–orbit shift and, unless the value is vertical, zero-point energy. A member may never have been made. Each ion has the lowest form that any start reached. Other isomers weren't searched for, and may lie lower. The check that follows covers only the members that are marked as within it. On 23 measured adiabatic ionisation energies of transition metals' compounds (small oxides, carbonyls, Cp compounds and three monofluorides), ωB97M-V is off by a mean of 0.22 eV (2.9%), which passes the limit of 5% that was set beforehand, as do its trends."], "members": [{"member": "Pd(allyl)2", "note": "In the reference determinant of B2GP-PLYP-D3(BJ), Pd(allyl)2⁺ is a mixture of spins (⟨S²⟩ is 0.94, against 0.75 for a pure doublet), which makes B2GP-PLYP-D3(BJ) less sure.", "ωB97M-V": 7.35, "PBE0-D3(BJ)": 7.29, "r²SCAN-D4": 7.24, "B2GP-PLYP-D3(BJ)": 7.51, "CCSD(T)": 7.43}, {"member": "Pd(allyl)F", "ωB97M-V": 8.81, "PBE0-D3(BJ)": 8.76, "r²SCAN-D4": 8.74, "B2GP-PLYP-D3(BJ)": 9.03, "CCSD(T)": 9.07}, {"member": "PdF2", "note": "The singlet of PdF2 lies too close to its triplet to be sure of its spin. The doublet of PdF2⁺ lies too close to its quartet to be sure of its spin.", "ωB97M-V": 11.64, "PBE0-D3(BJ)": 11.4, "r²SCAN-D4": 11.05, "B2GP-PLYP-D3(BJ)": 11.42, "CCSD(T)": 11.56}], "agreement": {"margin": 0.05, "all methods": {"on_each_member's_sign": {"agree": 3, "disagree": 0}, "on_each_pair's_order": {"agree": 3, "disagree": 0}}, "PBE0-D3(BJ) against ωB97M-V": {"on_each_member's_sign": {"agree": 3, "disagree": 0}, "on_each_pair's_order": {"agree": 3, "disagree": 0}, "mean_difference": -0.117, "mean_absolute_difference_as_percent_of_the_mean_size": 1.3, "mean_absolute_difference_in_changes_between_members_as_percent_of_their_mean_size": 4.4}, "r²SCAN-D4 against ωB97M-V": {"on_each_member's_sign": {"agree": 3, "disagree": 0}, "on_each_pair's_order": {"agree": 3, "disagree": 0}, "mean_difference": -0.257, "mean_absolute_difference_as_percent_of_the_mean_size": 2.8, "mean_absolute_difference_in_changes_between_members_as_percent_of_their_mean_size": 12.1}, "B2GP-PLYP-D3(BJ) against ωB97M-V": {"on_each_member's_sign": {"agree": 3, "disagree": 0}, "on_each_pair's_order": {"agree": 3, "disagree": 0}, "mean_difference": 0.0533, "mean_absolute_difference_as_percent_of_the_mean_size": 2.2, "mean_absolute_difference_in_changes_between_members_as_percent_of_their_mean_size": 10.3}, "CCSD(T) against ωB97M-V": {"on_each_member's_sign": {"agree": 3, "disagree": 0}, "on_each_pair's_order": {"agree": 3, "disagree": 0}, "mean_difference": 0.0867, "mean_absolute_difference_as_percent_of_the_mean_size": 1.5, "mean_absolute_difference_in_changes_between_members_as_percent_of_their_mean_size": 7.9}}}, {"quantity": "the adiabatic electron affinity, in eV", "methods_and_checks": ["Single points in PySCF, in a triple-zeta basis with diffuse functions (quadruple zeta for CCSD(T)), on ωB97X-D3(BJ) structures, with a shared spin–orbit shift and, unless the value is vertical, zero-point energy. A member may never have been made. Each ion has the lowest form that any start reached. Other isomers weren't searched for, and may lie lower. The check that follows covers only the members that are marked as within it. On 36 measured adiabatic electron affinities of transition metals' compounds (mostly oxides and carbonyls, with only two halides), ωB97M-V is off by a mean of 0.20 eV (9.8%), which passes the limit of 12% that was set beforehand, as do its trends."], "members": [{"member": "Pd(allyl)2", "note": "In ωB97M-V the anion lies above the neutral and a free electron, so it's at best metastable.", "ωB97M-V": -0.06, "PBE0-D3(BJ)": -0.04, "r²SCAN-D4": 0.04, "B2GP-PLYP-D3(BJ)": -0.19, "CCSD(T)": -0.11}, {"member": "Pd(allyl)F", "ωB97M-V": 1.31, "PBE0-D3(BJ)": 1.24, "r²SCAN-D4": 1.2, "B2GP-PLYP-D3(BJ)": 1.09, "CCSD(T)": 1.17}, {"member": "PdF2", "note": "The singlet of PdF2 lies too close to its triplet to be sure of its spin.", "ωB97M-V": 3.52, "PBE0-D3(BJ)": 3.3, "r²SCAN-D4": 3.11, "B2GP-PLYP-D3(BJ)": 3.58, "CCSD(T)": 3.52}], "agreement": {"margin": 0.05, "all methods": {"on_each_member's_sign": {"agree": 2, "disagree": 0, "too_close_to_tell": 1}, "on_each_pair's_order": {"agree": 3, "disagree": 0}}, "PBE0-D3(BJ) against ωB97M-V": {"on_each_member's_sign": {"agree": 2, "disagree": 0, "too_close_to_tell": 1}, "on_each_pair's_order": {"agree": 3, "disagree": 0}, "mean_difference": -0.09, "mean_absolute_difference_as_percent_of_the_mean_size": 6.3, "mean_absolute_difference_in_changes_between_members_as_percent_of_their_mean_size": 6.7}, "r²SCAN-D4 against ωB97M-V": {"on_each_member's_sign": {"agree": 2, "disagree": 0, "too_close_to_tell": 1}, "on_each_pair's_order": {"agree": 3, "disagree": 0}, "mean_difference": -0.14, "mean_absolute_difference_as_percent_of_the_mean_size": 12.7, "mean_absolute_difference_in_changes_between_members_as_percent_of_their_mean_size": 14.2}, "B2GP-PLYP-D3(BJ) against ωB97M-V": {"on_each_member's_sign": {"agree": 3, "disagree": 0}, "on_each_pair's_order": {"agree": 3, "disagree": 0}, "mean_difference": -0.0967, "mean_absolute_difference_as_percent_of_the_mean_size": 8.4, "mean_absolute_difference_in_changes_between_members_as_percent_of_their_mean_size": 7.8}, "CCSD(T) against ωB97M-V": {"on_each_member's_sign": {"agree": 3, "disagree": 0}, "on_each_pair's_order": {"agree": 3, "disagree": 0}, "mean_difference": -0.0633, "mean_absolute_difference_as_percent_of_the_mean_size": 3.9, "mean_absolute_difference_in_changes_between_members_as_percent_of_their_mean_size": 3.9}}}, {"quantity": "the peak of the total cross section for ionisation by electrons, in Å²", "methods_and_checks": ["The binary-encounter-Bethe (BEB) model, on PySCF's Hartree–Fock orbitals with its threshold moved to DFT's ionisation energy, or on G₀W₀'s levels from ωB97X-D3(BJ). Both have core potentials beyond Ne. On 1 measured peak cross section of a transition metal's compound, BEB on Hartree–Fock's levels is off by 0.30 Å² (2.0%), but that is too few to judge."], "members": [{"member": "Pd(allyl)2", "BEB on Hartree–Fock's levels": 20.0, "BEB on G₀W₀'s levels": 23.9}, {"member": "Pd(allyl)F", "BEB on Hartree–Fock's levels": 12.7, "BEB on G₀W₀'s levels": 15.2}, {"member": "PdF2", "note": "The singlet of PdF2 lies too close to its triplet to be sure of its spin.", "BEB on Hartree–Fock's levels": 6.13, "BEB on G₀W₀'s levels": 7.77}], "agreement": {"BEB on G₀W₀'s levels against BEB on Hartree–Fock's levels": {"on_each_member's_sign": {"agree": 3, "disagree": 0}, "on_each_pair's_order": {"agree": 3, "disagree": 0}, "mean_difference": 2.68, "mean_absolute_difference_as_percent_of_the_mean_size": 20.7, "mean_absolute_difference_in_changes_between_members_as_percent_of_their_mean_size": 16.3}}}, {"quantity": "the mean static electronic polarisability, in Å³", "methods_and_checks": ["ωB97M-V without its VV10 term, in PySCF, with all electrons in x2c-TZVPPall and diffuse functions. The polarisability is the electronic part alone, from the dipole in small static fields. The check that follows covers only the members that are marked as within it. On 16 measured polarisabilities (of hydrides, halides, three metallocenes and OsO4), ωB97M-V is off by a mean of 0.31 Å³ (3.6%), which passes the limit of 6% that was set beforehand, as do its trends."], "members": [{"member": "Pd(allyl)2", "ωB97M-V": 16.4}, {"member": "Pd(allyl)F", "ωB97M-V": 9.68}, {"member": "PdF2", "note": "The singlet of PdF2 lies too close to its triplet to be sure of its spin.", "ωB97M-V": 4.67}]}]}